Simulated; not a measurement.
{"formula": "MgFeV(P2O7)2", "space_group": "P1", "property": "band gap", "method": {"name": "HSE06, without phonons or spin–orbit coupling", "program": "dft", "known_error": "In our tests on 44 magnetic insulators of 3d metals, HSE06 missed the measured gap, mostly an edge of absorption, by 0.7 eV on average, and was usually too wide."}, "notes": ["HSE06 can hold up moments and open a false gap in a compound that is really a metal, as many with one d electron or a mixed valence are.", "Coordinates of k are in the reciprocal axes of the conventional cell.", "The remaining notes are on the crystal's structure and ground state.", "r²SCAN+U can choose the wrong magnetic order, or give one to a crystal that really has none."], "caution": "The crystal's structure or ground state is in some doubt; see the notes after the results.", "structure": {"cell": {"a": 4.85, "b": 6.879, "c": 8.244, "alpha": 89.57, "beta": 90.91, "gamma": 70.82}, "sites": [["Mg", "1a", -0.0489, 0.1697, 0.0468], ["Fe", "1a", 0.3703, 0.726, 0.188], ["V", "1a", 0.9265, 0.195, 0.665], ["P", "1a", 0.3406, 0.3769, 0.4537], ["P", "1a", 0.5296, 0.957, 0.8572], ["P", "1a", 0.7552, 0.9809, 0.3599], ["P", "1a", 0.9248, 0.5563, 0.9558], ["O", "1a", -0.0203, 0.9727, 0.2264], ["O", "1a", 0.1637, 0.636, 1.0095], ["O", "1a", 0.0674, 0.3252, 0.4895], ["O", "1a", 0.3243, 0.0081, 0.7143], ["O", "1a", 0.2655, 0.573, 0.3536], ["O", "1a", 0.3776, 0.9722, 0.0211], ["O", "1a", 0.5231, 0.2064, 0.3255], ["O", "1a", 0.5291, 0.3707, 0.603], ["O", "1a", 0.6037, 0.8248, 0.3328], ["O", "1a", 0.7129, 0.7198, 0.8347], ["O", "1a", 0.7482, 0.5075, 0.0959], ["O", "1a", 0.7466, 0.0777, 0.8639], ["O", "1a", 0.8779, 0.9727, 0.5284], ["O", "1a", 1.0294, 0.3555, 0.8627]], "relaxed_in": "r²SCAN+U (U = 2.5 eV on Fe and 1 eV on V)", "starting_structure": "a calculated one from the Materials Project"}, "values": {"band_gap_eV": 2.35, "gap_type": "direct", "valence_top_at": "zone-boundary point k = (0.5, 0.5, −0.5)", "conduction_bottom_at": "zone-boundary point k = (0.5, 0.5, −0.5)", "least_direct_gap_eV": 2.35, "sizes_of_the_largest_moments_within_atomic_spheres_μB": {"Fe": 4.02, "V": 1.53, "O": 0.11}}, "ground_state": {"method": "r²SCAN+U", "program": "dft", "energy_above_hull_meV_per_atom": 27, "band_gap_eV": 1.13, "magnetic_order": "ferrimagnetic"}, "notes_on_the_results": {"notes": ["Both edges belong to the minority spin.", "The conduction bands are as low at the zone-boundary point k = (0.5, 0, −0.5), to within 0.01 eV.", "The remaining notes are on the crystal's structure and ground state.", "The crystal's relaxation moved far from the starting structure."]}, "run_times": {"this_property": ["HSE06 single point with band energies (21 atoms, 30 k-points, bands at 6 k-points, spin-polarised): 63 s on 16 vCPUs (AMD EPYC)."]}}